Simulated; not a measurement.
{"formula": "Na2CoS2", "space_group": "Ibam", "property": "magnetic ordering temperature, exchange couplings and magnons", "method": {"name": "r²SCAN linear response, with a classical Monte Carlo", "program": "The DFT code and UppASD 6.0.2"}, "notes": ["The spins are turned slightly, with all the electrons free to relax, and the energy is mapped on E = −Σ J e·e over pairs of unit vectors, so a positive J favours parallel spins.", "The Curie–Weiss temperature is much rougher than an ordering temperature, and can have the wrong sign where couplings compete.", "A coupling's neighbours are the number of such pairs that an atom of its first site has, on average.", "With the same couplings, quantum spins S would have mean-field and Curie–Weiss temperatures (S + 1)/S times as large as these classical ones.", "The remaining notes are on the crystal's structure and ground state.", "r²SCAN can choose the wrong magnetic order, or give one to a crystal that really has none."], "caution": "Some of these results are doubtful; see the notes after them.", "structure": {"cell": {"a": 6.284, "b": 11.207, "c": 5.743}, "sites": [["Na", "8j", 0.1557, 0.3563, 0], ["Co", "4a", 0, 0, 0.25], ["S", "8j", 0.2079, 0.1096, 0]], "relaxed_in": "r²SCAN", "starting_structure": "a calculated one from the Materials Project"}, "values": {"neel_temperature_K": null, "mean_field_temperature_K": 462, "curie_weiss_temperature_K": -487, "model_keeps_the_order": true, "magnon_bandwidth_meV": 87, "fastest_magnon_speed_km_per_s": 38, "mean_spins_with_what_they_induce_μB": {"Co": 2.72}, "chief_couplings": [{"pair": "Co–Co", "distance_Å": 2.87, "neighbours": 2, "spins": "opposed", "J_meV": -59.4}, {"pair": "Co–Co", "distance_Å": 5.74, "neighbours": 2, "spins": "parallel", "J_meV": -1.6}, {"pair": "Co–Co", "distance_Å": 8.62, "neighbours": 4, "spins": "opposed", "J_meV": -0.8}, {"pair": "Co–Co", "distance_Å": 8.62, "neighbours": 6, "spins": "opposed", "J_meV": 0.0}]}, "ground_state": {"method": "r²SCAN", "program": "dft", "energy_above_hull_meV_per_atom": 1, "magnetic_order": "antiferromagnetic"}, "notes_on_the_results": {"notes": ["In this calculation it is an insulator.", "All of one atom's couplings add up to: Co +119 meV. In such a sum each counts as positive where it favours this order. The model fades them out between 7 and 14 Å, and each sum is of the faded ones, though the chief couplings are given whole. In the model, parallel spins lie 123 meV per spin above this order, with the structure held.", "This order isn't quite stable in the model, but cooling it in UppASD finds nothing that is lower by a thousandth of its energy.", "In a classical Monte Carlo (UppASD) it orders at 93 K, against 462 K in mean field. Its couplings of over a twentieth of the strongest join the spins only into chains. The Monte Carlo's figure then rests on what little holds the order together, and on the shape of the sample that was simulated, so it isn't given as a value. Whether and where the real crystal orders would also depend on quantum fluctuations and on the anisotropy, which is left out.", "The magnons are from linear spin-wave theory without anisotropy. The long waves' speed in the slowest direction couldn't be settled.", "The response is on a k-mesh of 125 points, with a smearing of 0.05 eV.", "The remaining notes are on the crystal's structure and ground state.", "Without a U, the gap in r²SCAN of a compound with moments on an open d shell can be several times too narrow."]}, "run_times": {"this_property": ["r²SCAN single point (10 atoms, 75 k-points, spin-polarised, light settings): 15 s on 4 vCPUs (AMD EPYC).", "r²SCAN single point with exchange couplings (10 atoms, 5×5×5 k-mesh, spin-polarised): 64 s on 16 vCPUs (Intel Xeon).", "UppASD, classical Heisenberg Monte Carlo temperature scan with the model's ground state and spin waves (2 spins and 122 couplings per cell, supercells of some thousands of spins): 2.8 min on 2 vCPUs (AMD EPYC).", "Together these used 24 vCPU-minutes."]}}